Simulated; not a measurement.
{"formula": "Ca2PtAl3", "space_group": "R-3m", "property": "relaxed structure and formation energy", "method": {"name": "r²SCAN", "program": "dft", "known_error": "On alloys and other crystals with few anions or none in our tests, it missed measured formation enthalpies by 0.05 eV per atom and volumes by 1.5% on average. Its competing phases and elements may have used any of our builds. Put on one zero, their energies agreed within 0.13 meV per atom in nine of ten, but about one magnetic run in fifty ended in another state."}, "notes": ["A learned potential took the relaxation's first steps, and DFT finished it. No distortion of lower symmetry was looked for, except any that an order of spins or orbitals brings, so the crystal may be unstable against one.", "The values with spin–orbit coupling rest on a further run, with no atom moved. All the others leave it out.", "The hull is built from a list of measured and predicted phases of these elements, in the same method. Most of those were relaxed by a learned potential and then loosely by DFT, which in a few left the potential's cell as it was.", "In our tests the cohesive energies of 22 transition metals missed by 0.4 eV per atom on average, and a compound carries its elements' errors in proportion.", "The states at the Fermi level are averaged over about 0.1 eV.", "The formation energy is relative to fcc Ca, fcc Pt and fcc Al."], "values": {"formation_energy_eV_per_atom": -0.681, "energy_above_hull_meV_per_atom": 66, "cohesive_energy_eV_per_atom": 4.12, "band_gap_eV": 0.0, "states_at_fermi_level_per_eV_per_atom": 0.43, "unenhanced_sommerfeld_coefficient_mJ_per_K2_per_mol_of_atoms": 1.01, "density_g_per_cm3": 5.0, "volume_Å3_per_atom": 19.7, "magnetic_order": "none", "formation_energy_with_spin_orbit_eV_per_atom": -0.672, "band_gap_with_spin_orbit_eV": 0.0, "states_at_fermi_level_with_spin_orbit_per_eV_per_atom": 0.43, "dimensions_of_bonding": 3, "is_polar": false, "nearest_neighbours_Å": {"Pt–Al": 2.75, "Ca–Al": 3.2}, "neighbours": {"Ca": "9 Al (3 at 3.20 and 6 at 3.24 Å), 3 Pt at 3.23 Å and 4 Ca (3 at 3.36 and 1 at 3.41 Å)", "Pt": "6 Al at 2.75 Å and 6 Ca at 3.23 Å [icosahedron]", "Al": "2 Pt at 2.75 Å, 4 Al at 2.76 Å and 6 Ca (2 at 3.20 and 4 at 3.24 Å) [icosahedron]"}, "lowest_mixture_of_other_formulas": [{"formula": "CaPtAl2", "space_group": "Cmcm", "share_of_atoms": 0.667, "formation_energy_eV_per_atom": -0.933, "structure_is_by_analogy": true}, {"formula": "Ca4Al5", "space_group": "P6_3/mmc", "share_of_atoms": 0.268, "formation_energy_eV_per_atom": -0.315, "structure_is_by_analogy": true}, {"formula": "Ca8Al3", "space_group": "P-1", "share_of_atoms": 0.066, "formation_energy_eV_per_atom": -0.185, "structure_is_from": "the Materials Project"}], "energy_above_that_mixture_meV_per_atom": 37}, "structure": {"cell": {"a": 5.515, "c": 13.459}, "sites": [["Ca", "6c", 0, 0, 0.3733], ["Pt", "3a", 0, 0, 0], ["Al", "9d", 0.5, 0, 0.5]], "relaxed_in": "r²SCAN", "before_relaxation": {"source": "a calculated one from the Alexandria database", "space_group": "R-3m", "cell": {"a": 5.547, "c": 13.511}, "sites": [["Ca", "6c", 0, 0, 0.3733], ["Pt", "3a", 0, 0, 0], ["Al", "9d", 0.5, 0, 0.5]]}}, "notes_on_the_results": {"notes": ["The crystal lies 66 meV per atom above another structure of this formula, one from Alexandria in space group P6_3/mmc. That structure has a formation energy of −0.747 eV per atom and 19.7 Å³ per atom, and is listed with 12 atoms in its primitive cell. On its own mesh of k-points, that structure's gap is zero in r²SCAN.", "No moments survive from a start with parallel spins."]}, "run_times": {"relaxation_and_ground_state": ["The learned potential PET-MAD, first guess at the structure, which DFT may not use (6 atoms): 12 s on 4 vCPUs (AMD EPYC).", "r²SCAN single point, 4 runs (6 atoms): from 6 s (7×7×7 k-mesh, light settings) to 13 s (7×7×7 k-mesh, spin-polarised, light settings) on 4 vCPUs (Intel Xeon), summing to 38 s.", "r²SCAN relaxation (6 atoms, 7×7×7 k-mesh, 5 steps): 12 s on 4 vCPUs (Intel Xeon).", "r²SCAN relaxation (6 atoms, 9×9×9 k-mesh, 4 steps): 4 s on 16 vCPUs (AMD EPYC).", "r²SCAN single point with band energies (6 atoms, 7×7×7 k-mesh, bands at 189 k-points): 12 s on 4 vCPUs (Intel Xeon).", "r²SCAN single point with density of states (6 atoms, 243 k-points, 1,944-point k-mesh for the density of states): 22 s on 4 vCPUs (Intel Xeon).", "r²SCAN+SOC single point with density of states (6 atoms, 243 k-points, 1,944-point k-mesh for the density of states): 26 s on 16 vCPUs (Intel Xeon).", "Together these used 14 vCPU-minutes."]}}